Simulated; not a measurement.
{"formula": "RbNaFeCl4", "space_group": "P2_1", "property": "magnetic ground state among collinear orders", "method": {"name": "r²SCAN+U+rVV10 (U = 2.5 eV on Fe)", "program": "dft", "known_error": "On oxides and halides with a U in our tests, it told rightly whether a magnet has a net moment or is an antiferromagnet in 158 of 184, missed measured ordered moments by 0.3 μB on average, and gave an order to 10 of 11 that really have none. Its competing phases and elements may have used any of our builds. Put on one zero, their energies agreed within 0.13 meV per atom in nine of ten, but about one magnetic run in fifty ended in another state."}, "notes": ["The moments are spins alone, and a site's is that within a sphere whose radius is about 0.4 of its atom's shortest bond.", "A label such as Cl2 counts that element's sites, in the structure's order.", "In our tests on five chlorides and bromides, the gap in r²SCAN with a U was up to 1.5 eV too narrow.", "With a U, an order of the d orbitals can distort a crystal far more than it really does."], "caution": "Some of these results are doubtful; see the notes after them.", "values": {"magnetic_order": "antiferromagnetic", "kind_of_order_is_decided_in_this_method": true, "net_moment_μB_per_formula_unit": 0.0, "site_moments_μB": {"Fe": [3.49, -3.49], "Cl2": [0.04, -0.04], "Cl1": [0.03, -0.03], "Cl3": [0.04, -0.04], "Cl4": [0.04, -0.04]}, "list_of_orders": [{"order": "spins opposed in all of the Fe–Fe pairs at 5.17 Å, none at 5.96 Å, all at 6.53 Å and all at 6.73 Å", "energy_meV_per_magnetic_atom": -2.4}, {"order": "spins opposed in all of the Fe–Fe pairs at 5.17 Å, none at 5.96 Å, none at 6.53 Å and all at 6.73 Å", "energy_meV_per_magnetic_atom": -2.4}, {"order": "the ground state's order (spins opposed in all of the Fe–Fe pairs at 5.17 Å, all at 5.96 Å, all at 6.53 Å and none at 6.73 Å)", "energy_meV_per_magnetic_atom": -2.4}, {"order": "spins opposed in all of the Fe–Fe pairs at 5.17 Å, all at 5.96 Å, none at 6.53 Å and none at 6.73 Å", "energy_meV_per_magnetic_atom": -2.3}, {"order": "parallel spins", "energy_meV_per_magnetic_atom": 0}]}, "structure": {"cell": {"a": 6.73, "b": 6.867, "c": 8.561, "beta": 108.16}, "sites": [["Rb", "2a", 0.2434, 0, 0.4349], ["Na", "2a", 0.2795, 0.0128, 0.9457], ["Fe", "2a", 0.2685, 0.4932, 0.1688], ["Cl", "2a", 0.0326, 0.372, 0.9306], ["Cl", "2a", 0.0929, 0.477, 0.3628], ["Cl", "2a", 0.4758, 0.7443, 0.7776], ["Cl", "2a", 0.4961, 0.2462, 0.7816]], "relaxed_in": "r²SCAN+U+rVV10 (U = 2.5 eV on Fe)", "starting_structure": "a calculated one from the Alexandria database"}, "ground_state": {"method": "r²SCAN+U+rVV10", "program": "dft", "energy_above_hull_meV_per_atom": 63}, "notes_on_the_results": {"notes": ["By their coarse meshes of k-points, the list's energies can be several meV off.", "The crystal's relaxation moved far from the starting structure.", "The crystal's relaxation began in space group P2_1/m with 14 atoms in the primitive cell, and didn't keep that symmetry.", "Spins are opposed in all of the Fe–Fe pairs at 5.17 Å and in all at 5.96 Å. The spins form alternating (010) layers, 3.4 Å apart.", "This is the lowest state found from 11 collinear starts. The list's distances and energies, per Fe, are from rougher runs with fewer k-points, on the structure relaxed from parallel spins. With the full k-points, and relaxed only where that promised a gain, this state lies 2.4 meV per Fe below parallel spins. Relaxing this order promised next to no gain, so its structure is the one to which the parallel start relaxed. The order that is lowest in the list has no final run to set against this one, so the pattern of the opposed spins is in doubt. The list leaves out further states, from −1.8 up.", "The electrons with a U may settle in several states, and this is the lowest that a search found in this cell. The orbitals with a U have less symmetry than the starting structure, and the atoms were free to follow. A run that starts from free atoms' orbitals, with high parallel spins, ends instead in another insulating state. That lies 3 meV per atom above the lowest state that a search of the orbitals finds, with both on a starting guess that a learned potential had relaxed and DFT hadn't."]}}